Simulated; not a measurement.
{"formula": "Y5O4(TeO3)2Br3", "space_group": "C2/m", "property": "electric field gradients and quadrupole couplings", "method": {"name": "r²SCAN", "program": "dft", "known_error": "In our tests on 74 crystals, 83 quadrupole couplings of various elements lay typically 10% from the measured ones, and within 25% four times in five, though small ones can be far off."}, "notes": ["The gradients are for atoms at rest. Vzz is the tensor's principal value of largest size. A coupling is the size of eQVzz/h, for the isotope's tabulated quadrupole moment Q (Stone, IAEA, INDC(NDS)-0833, 2021). A site's number counts its element's sites in the structure's order.", "Spin–orbit coupling is left out, which can move the gradients at and beside Te. In our tests it moved some heavy elements' by next to nothing, and Bi's in Bi₂Se₃ by over half.", "The remaining notes are on the crystal's structure and ground state.", "The gap in r²SCAN is typically 20 to 30% too narrow, by our tests.", "With spin–orbit coupling a gap in r²SCAN is usually too narrow, so it needn't be nearer the real one than the gap without."], "caution": "Some of these results are doubtful; see the notes after them.", "structure": {"cell": {"a": 12.251, "b": 5.538, "c": 10.281, "beta": 91.7}, "sites": [["Y", "2a", 0, 0, 0], ["Y", "4i", 0.2917, 0, 0.0964], ["Y", "4i", 0.3972, 0, 0.7844], ["Te", "4i", 0.0819, 0, 0.6818], ["Br", "2d", 0, 0.5, 0.5], ["Br", "4i", 0.1781, 0, 0.3549], ["O", "4i", 0.226, 0, 0.7345], ["O", "8j", 0.0487, 0.2451, 0.8051], ["O", "8j", 0.1458, 0.2515, 0.0548]], "relaxed_in": "r²SCAN", "starting_structure": "a guess, made by putting other elements into another crystal's structure, and relaxing or resizing it with learned potentials"}, "values": {"sites": {"Y1": {"Vzz_1e21_V_per_m2": 9.71, "asymmetry": 0.95}, "Y2": {"Vzz_1e21_V_per_m2": 5.51, "asymmetry": 0.56}, "Y3": {"Vzz_1e21_V_per_m2": -11.0, "asymmetry": 0.47}, "Te": {"Vzz_1e21_V_per_m2": -48.3, "asymmetry": 0.17}, "Br1": {"Vzz_1e21_V_per_m2": 8.9, "asymmetry": 0.82, "Vzz_axis": "towards a neighbouring Y", "isotope": "79Br", "quadrupole_coupling_size_MHz": 66.4, "highest_NQR_line_MHz": 36.8}, "Br2": {"Vzz_1e21_V_per_m2": 5.72, "asymmetry": 0.49, "Vzz_axis": "at 47° to its shortest bond (to Y)", "isotope": "79Br", "quadrupole_coupling_size_MHz": 42.7, "highest_NQR_line_MHz": 22.2}, "O1": {"Vzz_1e21_V_per_m2": 10.1, "asymmetry": 0.13, "isotope": "17O", "quadrupole_coupling_size_MHz": 6.27, "highest_NQR_line_MHz": 1.87}, "O2": {"Vzz_1e21_V_per_m2": 9.89, "asymmetry": 0.12, "isotope": "17O", "quadrupole_coupling_size_MHz": 6.12, "highest_NQR_line_MHz": 1.83}, "O3": {"Vzz_1e21_V_per_m2": 0.95, "asymmetry": 0.79, "isotope": "17O", "quadrupole_coupling_size_MHz": 0.591, "highest_NQR_line_MHz": 0.162}}}, "ground_state": {"method": "r²SCAN", "program": "dft", "energy_above_hull_meV_per_atom": 0, "magnetic_order": "none"}, "notes_on_the_results": {"notes": ["By Löwdin's projections, Br1's p orbital along the axis of Vzz holds 1.80 electrons, and the two across it 1.89 each on average; Br2's p orbital along the axis of Vzz holds 1.81 electrons, and the two across it 1.84 each on average. These counts move charge from anions to cations, so they compare only between sites with like neighbours, and to about 0.03 electron. In our tests an imbalance of under 0.2 electron followed the gradient poorly.", "Where the asymmetry is near 1, Vzz's sign and axis say little."]}, "run_times": {"this_property": ["r²SCAN single point with electric field gradients (20 atoms, 108 k-points): 8 s on 16 vCPUs (Intel Xeon).", "r²SCAN single point (20 atoms, 108 k-points): 7 s on 16 vCPUs (AMD EPYC).", "Together these used 4.0 vCPU-minutes."]}}